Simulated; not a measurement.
{"series": "On chlorides, heavier halides and chlorinated surfaces, a metal atom takes 2 Me₂amd in exchange for the surface's halide", "what_changes": "the surface", "about": "These values are gathered from the members' own records, and the series may have further members that aren't given here. A pair of members is compared in the methods that have both. The methods disagree on it if two put it in opposite orders, each by more than any stated margin, and it's otherwise too close to tell if one is within that margin. Signs are counted likewise. A percentage is null where the mean size is within the margin. Agreement between methods doesn't show that they're right.", "quantities": [{"quantity": "the energy to take up the last ligand from its acid, in eV", "methods_and_checks": ["A model of a step in thermal atomic layer etching. Materials and reagents are varied systematically, so this pair needn't be a known or workable etch. Each value is the energy of its equation's right side less the left, so a large positive one is a very unfavourable step. What isn't in square brackets is a gas. Each gas is the one written molecule, though some would condense or form dimers, as those of Al and Ga do strongly. Plane-wave PAW DFT, with no zero-point terms. Learned potentials proposed the structures, r²SCAN+rVV10 converged them, and any other method is a single point on those. RPBE has no dispersion term, so can put a state that dispersion binds, as it does a large adsorbed molecule, far too high. This sort missed our check against the temperatures at which chlorosilanes and TiCl₄ begin to etch fluoride powders, which tests only an order. Over 17 cases, the energy of an atom's whole removal from one flat face in r²SCAN+rVV10 put 28 of 38 like pairs (74%) in the measured order, where the mark was 75% and chance gives 50%. Those cases rest on seven slabs, and no other ligand or sort of surface was tested. With two or more ligands on the atom, one search alone can miss a far lower form. "], "members": [{"member": "CoCl₂(10-14)", "note": "[Co with 1 Me₂amd] + H(Me₂amd) → [Co with 2 Me₂amd] + HCl. In r²SCAN+rVV10 another spin of the surface lies within 0.3 eV, which the other methods didn't calculate and may prefer. Me₂amd is N,N'-dimethylacetamidinate. HSE06-D3(BJ), RPBE and rev-vdW-DF2 are less sure here.", "r²SCAN+rVV10": 0.41, "HSE06-D3(BJ)": 0.54, "rev-vdW-DF2": 0.35, "RPBE": 1.3}, {"member": "CoCl₂(10-14) with one added CoCl₂ unit", "note": "[Co with 1 Me₂amd] + H(Me₂amd) → [Co with 2 Me₂amd] + HCl. It starts from a rebuilt surface, 0.15 eV below the prepared one in r²SCAN+rVV10, in which the Co atom has moved 2.9 Å and has 4 Cl as neighbours. In r²SCAN+rVV10 another spin of the surface lies within 0.3 eV, which the other methods didn't calculate and may prefer. With 1 Me₂amd, the Co atom has moved 3.9 Å from its place in the rebuilt surface. The Co ion's spin changes, on which methods differ much. Me₂amd is N,N'-dimethylacetamidinate. HSE06-D3(BJ) and rev-vdW-DF2 are less sure here.", "r²SCAN+rVV10": -0.13, "HSE06-D3(BJ)": 0.33, "rev-vdW-DF2": -0.63, "RPBE": 0.53}, {"member": "CuCl₂(001)", "note": "[Cu with 1 Me₂amd] + H(Me₂amd) → [Cu with 2 Me₂amd] + HCl. On the surface one Me₂amd is more a radical than an anion. On the surface CuC₈H₁₈N₄ is held as a cation, with a Bader charge of +0.9. With 2 Me₂amd, the Cu atom has moved 5.6 Å from its site, and is already partly removed. On the surface the Cu ion changes its valence. In the surface with 2 Me₂amd on its Cu atom and 2 Cl fewer, the gap has all but closed in r²SCAN+rVV10, and the methods can differ much over that. Me₂amd is N,N'-dimethylacetamidinate. By a learned potential, the surface with 2 Me₂amd on its Cu atom and 2 Cl fewer is metastable by about 1.3 eV. HSE06-D3(BJ), RPBE and rev-vdW-DF2 are less sure here. Its own record lists a doubt.", "r²SCAN+rVV10": 0.39, "HSE06-D3(BJ)": 1.08, "rev-vdW-DF2": -0.19, "RPBE": -0.03}, {"member": "GaN(0001), with three Cl for every four top Ga atoms", "note": "[Ga with 1 Me₂amd] + H(Me₂amd) → [Ga with 2 Me₂amd] + HCl. With 1 Me₂amd, 2 of the surface's own Cl have gone to new sites, and that state's energy includes this, on which the methods can differ much. With 2 Me₂amd, the Ga atom has moved 5.5 Å from its site, and is already partly removed, with no bond left to the N of the crystal. Me₂amd is N,N'-dimethylacetamidinate. By a learned potential, the surface with 2 Me₂amd on its Ga atom and 2 Cl fewer is metastable by about 2.6 eV. Its own record lists a doubt.", "r²SCAN+rVV10": 2.88, "HSE06-D3(BJ)": 3.14, "rev-vdW-DF2": 2.72, "RPBE": 2.27, "ωB97M-V": 3.07}, {"member": "LaCl₃(10-10)", "note": "[La with 1 Me₂amd] + H(Me₂amd) → [La with 2 Me₂amd] + HCl. With 2 Me₂amd, a ligand is mainly bonded to a neighbouring La atom. Me₂amd is N,N'-dimethylacetamidinate.", "r²SCAN+rVV10": 0.53, "HSE06-D3(BJ)": 0.49, "rev-vdW-DF2": 0.47, "RPBE": 1.24, "ωB97M-V": 0.52}, {"member": "MgCl₂(10-14)", "note": "[Mg with 1 Me₂amd] + H(Me₂amd) → [Mg with 2 Me₂amd] + HCl. Me₂amd is N,N'-dimethylacetamidinate.", "r²SCAN+rVV10": 0.49, "HSE06-D3(BJ)": 0.53, "rev-vdW-DF2": 0.46, "RPBE": 1.21, "ωB97M-V": 0.42}, {"member": "MnCl₂(10-14)", "note": "[Mn with 1 Me₂amd] + H(Me₂amd) → [Mn with 2 Me₂amd] + HCl. Me₂amd is N,N'-dimethylacetamidinate.", "r²SCAN+rVV10": 0.55, "HSE06-D3(BJ)": 0.62, "rev-vdW-DF2": 0.51, "RPBE": 1.3, "ωB97M-V": 0.49}, {"member": "NiCl₂(10-14)", "note": "[Ni with 1 Me₂amd] + H(Me₂amd) → [Ni with 2 Me₂amd] + HCl. Me₂amd is N,N'-dimethylacetamidinate. RPBE and rev-vdW-DF2 are less sure here.", "r²SCAN+rVV10": 0.29, "HSE06-D3(BJ)": 0.41, "rev-vdW-DF2": 0.23, "RPBE": 1.2}, {"member": "NiCl₂(10-14) with one added NiCl₂ unit", "note": "[Ni with 1 Me₂amd] + H(Me₂amd) → [Ni with 2 Me₂amd] + HCl. It starts from a rebuilt surface, 0.07 eV below the prepared one in r²SCAN+rVV10, in which the Ni atom has moved 2.9 Å and has 4 Cl as neighbours. In r²SCAN+rVV10 another spin of the surface lies within 0.3 eV, which the other methods didn't calculate and may prefer. With 2 Me₂amd, the Ni atom has moved 3.6 Å from its place in the rebuilt surface. The Ni ion's spin changes, on which methods differ much. Me₂amd is N,N'-dimethylacetamidinate. rev-vdW-DF2 is less sure here.", "r²SCAN+rVV10": -0.08, "HSE06-D3(BJ)": 0.2, "rev-vdW-DF2": -0.72, "RPBE": 0.33}, {"member": "chlorinated monoclinic HfO₂(-111), with 9.2 Cl per nm²", "note": "[Hf with 1 Me₂amd] + H(Me₂amd) → [Hf with 2 Me₂amd] + HCl. It starts from a rebuilt surface, 0.76 eV below the prepared one in r²SCAN+rVV10, in which the Hf atom has already come out onto the surface, 3.2 Å from its site, and has 5 Cl and 1 O as neighbours. Some O and Cl have also changed sites. With 2 Me₂amd, 1 of the surface's own Cl has gone to a new site, and that state's energy includes this, on which the methods can differ much. Me₂amd is N,N'-dimethylacetamidinate. Its own record lists a doubt.", "r²SCAN+rVV10": 0.37, "HSE06-D3(BJ)": 0.39, "rev-vdW-DF2": 0.43, "RPBE": 1.57, "ωB97M-V": 0.21}, {"member": "α-PdCl₂(110)", "note": "[Pd with 1 Me₂amd] + H(Me₂amd) → [Pd with 2 Me₂amd] + HCl. Me₂amd is N,N'-dimethylacetamidinate.", "r²SCAN+rVV10": 0.16, "HSE06-D3(BJ)": 0.23, "rev-vdW-DF2": 0.14, "RPBE": 0.47}, {"member": "δ-ZnCl₂(100)", "note": "[Zn with 1 Me₂amd] + H(Me₂amd) → [Zn with 2 Me₂amd] + HCl. Me₂amd is N,N'-dimethylacetamidinate.", "r²SCAN+rVV10": 0.77, "HSE06-D3(BJ)": 0.84, "rev-vdW-DF2": 0.74, "RPBE": 1.67}]}, {"quantity": "the energy for the atom to leave with its ligands, in eV", "methods_and_checks": ["A model of a step in thermal atomic layer etching. Materials and reagents are varied systematically, so this pair needn't be a known or workable etch. Each value is the energy of its equation's right side less the left, so a large positive one is a very unfavourable step. What isn't in square brackets is a gas. Each gas is the one written molecule, though some would condense or form dimers, as those of Al and Ga do strongly. Plane-wave PAW DFT, with no zero-point terms. Learned potentials proposed the structures, r²SCAN+rVV10 converged them, and any other method is a single point on those. RPBE has no dispersion term, so can put a state that dispersion binds, as it does a large adsorbed molecule, far too high. This sort missed our check against the temperatures at which chlorosilanes and TiCl₄ begin to etch fluoride powders, which tests only an order. Over 17 cases, the energy of an atom's whole removal from one flat face in r²SCAN+rVV10 put 28 of 38 like pairs (74%) in the measured order, where the mark was 75% and chance gives 50%. Those cases rest on seven slabs, and no other ligand or sort of surface was tested. With two or more ligands on the atom, one search alone can miss a far lower form. "], "members": [{"member": "CoCl₂(10-14)", "note": "[Co with 2 Me₂amd] → [vacancy] + Co(Me₂amd)₂. In r²SCAN+rVV10 another spin of the surface lies within 0.3 eV, which the other methods didn't calculate and may prefer. In r²SCAN+rVV10 another spin of Co(Me₂amd)₂ lies within 0.3 eV, which the other methods didn't calculate and may prefer. The Co ion's spin changes, on which methods differ much. HSE06-D3(BJ), RPBE and rev-vdW-DF2 are less sure here.", "r²SCAN+rVV10": 2.88, "HSE06-D3(BJ)": 3.17, "rev-vdW-DF2": 1.73, "RPBE": -0.49}, {"member": "CoCl₂(10-14) with one added CoCl₂ unit", "note": "[Co with 2 Me₂amd] → [vacancy] + Co(Me₂amd)₂. It starts from a rebuilt surface, 0.15 eV below the prepared one in r²SCAN+rVV10, in which the Co atom has moved 2.9 Å and has 4 Cl as neighbours. In r²SCAN+rVV10 another spin of the surface lies within 0.3 eV, which the other methods didn't calculate and may prefer. In r²SCAN+rVV10 another spin of Co(Me₂amd)₂ lies within 0.3 eV, which the other methods didn't calculate and may prefer. HSE06-D3(BJ) and rev-vdW-DF2 are less sure here.", "r²SCAN+rVV10": 2.66, "HSE06-D3(BJ)": 2.35, "rev-vdW-DF2": 2.55, "RPBE": 0.23}, {"member": "CuCl₂(001)", "note": "[Cu with 2 Me₂amd] → [vacancy] + Cu(Me₂amd)₂. On the surface CuC₈H₁₈N₄ is held as a cation, with a Bader charge of +0.9. With 2 Me₂amd, the Cu atom has moved 5.6 Å from its site, and is already partly removed. On the surface the Cu ion changes its valence. In the surface with 2 Me₂amd on its Cu atom and 2 Cl fewer, the gap has all but closed in r²SCAN+rVV10, and the methods can differ much over that. By a learned potential, the surface with 2 Me₂amd on its Cu atom and 2 Cl fewer is metastable by about 1.3 eV. HSE06-D3(BJ), RPBE and rev-vdW-DF2 are less sure here. Its own record lists a doubt.", "r²SCAN+rVV10": 2.49, "HSE06-D3(BJ)": 1.7, "rev-vdW-DF2": 2.68, "RPBE": 0.66}, {"member": "LaCl₃(10-10)", "note": "[La with 2 Me₂amd] → [vacancy] + LaCl(Me₂amd)₂. With 2 Me₂amd, a ligand is mainly bonded to a neighbouring La atom.", "r²SCAN+rVV10": 4.63, "HSE06-D3(BJ)": 4.79, "rev-vdW-DF2": 4.21, "RPBE": 0.87, "ωB97M-V": 5.13}, {"member": "MgCl₂(10-14)", "note": "[Mg with 2 Me₂amd] → [vacancy] + Mg(Me₂amd)₂.", "r²SCAN+rVV10": 3.06, "HSE06-D3(BJ)": 3.14, "rev-vdW-DF2": 2.79, "RPBE": 0.67, "ωB97M-V": 3.29}, {"member": "MnCl₂(10-14)", "note": "[Mn with 2 Me₂amd] → [vacancy] + Mn(Me₂amd)₂.", "r²SCAN+rVV10": 2.86, "HSE06-D3(BJ)": 2.98, "rev-vdW-DF2": 2.4, "RPBE": 0.13, "ωB97M-V": 3.22}, {"member": "NiCl₂(10-14)", "note": "[Ni with 2 Me₂amd] → [vacancy] + Ni(Me₂amd)₂. The Ni ion's spin changes, on which methods differ much. RPBE and rev-vdW-DF2 are less sure here.", "r²SCAN+rVV10": 3.41, "HSE06-D3(BJ)": 3.31, "rev-vdW-DF2": 2.45, "RPBE": 0.05}, {"member": "NiCl₂(10-14) with one added NiCl₂ unit", "note": "[Ni with 2 Me₂amd] → [vacancy] + Ni(Me₂amd)₂. It starts from a rebuilt surface, 0.07 eV below the prepared one in r²SCAN+rVV10, in which the Ni atom has moved 2.9 Å and has 4 Cl as neighbours. In r²SCAN+rVV10 another spin of the surface lies within 0.3 eV, which the other methods didn't calculate and may prefer. With 2 Me₂amd, the Ni atom has moved 3.6 Å from its place in the rebuilt surface. rev-vdW-DF2 is less sure here.", "r²SCAN+rVV10": 2.66, "HSE06-D3(BJ)": 2.45, "rev-vdW-DF2": 2.45, "RPBE": 0.3}, {"member": "chlorinated monoclinic HfO₂(-111), with 9.2 Cl per nm²", "note": "[Hf with 2 Me₂amd] → [vacancy] + HfCl₂(Me₂amd)₂. It starts from a rebuilt surface, 0.76 eV below the prepared one in r²SCAN+rVV10, in which the Hf atom has already come out onto the surface, 3.2 Å from its site, and has 5 Cl and 1 O as neighbours. Some O and Cl have also changed sites. With 2 Me₂amd, 1 of the surface's own Cl has gone to a new site, and that state's energy includes this, on which the methods can differ much. Around the vacancy, 1 of the surface's own O has changed site. That state's energy includes this, on which the methods can differ much. Its own record lists a doubt.", "r²SCAN+rVV10": 2.32, "HSE06-D3(BJ)": 2.55, "rev-vdW-DF2": 1.85, "RPBE": -1.24, "ωB97M-V": 2.71}, {"member": "α-PdCl₂(110)", "note": "[Pd with 2 Me₂amd] → [vacancy] + Pd(Me₂amd)₂. In r²SCAN+rVV10 the vacancy can heal by 1.3 eV.", "r²SCAN+rVV10": 3.98, "HSE06-D3(BJ)": 4.12, "rev-vdW-DF2": 3.39, "RPBE": 1.01}, {"member": "δ-ZnCl₂(100)", "note": "[Zn with 2 Me₂amd] → [vacancy] + Zn(Me₂amd)₂. In r²SCAN+rVV10 the vacancy can heal by 0.8 eV.", "r²SCAN+rVV10": 2.77, "HSE06-D3(BJ)": 2.75, "rev-vdW-DF2": 2.47, "RPBE": 0.03, "ωB97M-V": 2.95}], "agreement": {"margin": 0.03, "all methods but RPBE": {"on_each_member's_sign": {"agree": 11, "disagree": 0}, "on_each_pair's_order": {"agree": 30, "disagree": 21, "too_close_to_tell": 4}}, "all methods": {"on_each_member's_sign": {"agree": 8, "disagree": 2, "too_close_to_tell": 1}, "on_each_pair's_order": {"agree": 27, "disagree": 25, "too_close_to_tell": 3}}, "HSE06-D3(BJ) against r²SCAN+rVV10": {"on_each_member's_sign": {"agree": 11, "disagree": 0}, "on_each_pair's_order": {"agree": 49, "disagree": 3, "too_close_to_tell": 3}, "mean_difference": -0.0373, "mean_absolute_difference_as_percent_of_the_mean_size": 7.3, "mean_absolute_difference_in_changes_between_members_as_percent_of_their_mean_size": 44.9}, "rev-vdW-DF2 against r²SCAN+rVV10": {"on_each_member's_sign": {"agree": 11, "disagree": 0}, "on_each_pair's_order": {"agree": 34, "disagree": 16, "too_close_to_tell": 5}, "mean_difference": -0.432, "mean_absolute_difference_as_percent_of_the_mean_size": 15.2, "mean_absolute_difference_in_changes_between_members_as_percent_of_their_mean_size": 57.1}, "ωB97M-V against r²SCAN+rVV10": {"on_each_member's_sign": {"agree": 5, "disagree": 0}, "on_each_pair's_order": {"agree": 10, "disagree": 0}, "mean_difference": 0.332, "mean_absolute_difference_as_percent_of_the_mean_size": 10.6, "mean_absolute_difference_in_changes_between_members_as_percent_of_their_mean_size": 16.3}, "RPBE against r²SCAN+rVV10": {"on_each_member's_sign": {"agree": 8, "disagree": 2, "too_close_to_tell": 1}, "on_each_pair's_order": {"agree": 33, "disagree": 18, "too_close_to_tell": 4}, "mean_difference": -2.86, "mean_absolute_difference_as_percent_of_the_mean_size": 93.4, "mean_absolute_difference_in_changes_between_members_as_percent_of_their_mean_size": 94.3}}}, {"quantity": "the energy of the whole removal from this site, in eV", "methods_and_checks": ["A model of a step in thermal atomic layer etching. Materials and reagents are varied systematically, so this pair needn't be a known or workable etch. Each value is the energy of its equation's right side less the left, so a large positive one is a very unfavourable step. What isn't in square brackets is a gas. Each gas is the one written molecule, though some would condense or form dimers, as those of Al and Ga do strongly. Plane-wave PAW DFT, with no zero-point terms. Learned potentials proposed the structures, r²SCAN+rVV10 converged them, and any other method is a single point on those. RPBE has no dispersion term, so can put a state that dispersion binds, as it does a large adsorbed molecule, far too high. This sort missed our check against the temperatures at which chlorosilanes and TiCl₄ begin to etch fluoride powders, which tests only an order. Over 17 cases, the energy of an atom's whole removal from one flat face in r²SCAN+rVV10 put 28 of 38 like pairs (74%) in the measured order, where the mark was 75% and chance gives 50%. Those cases rest on seven slabs, and no other ligand or sort of surface was tested. With two or more ligands on the atom, one search alone can miss a far lower form. "], "members": [{"member": "CoCl₂(10-14)", "note": "[surface] + 2 H(Me₂amd) → [vacancy] + Co(Me₂amd)₂ + 2 HCl. In r²SCAN+rVV10 another spin of Co(Me₂amd)₂ lies within 0.3 eV, which the other methods didn't calculate and may prefer. The Co ion's spin changes, on which methods differ much. HSE06-D3(BJ), RPBE and rev-vdW-DF2 are less sure here.", "r²SCAN+rVV10": 3.46, "HSE06-D3(BJ)": 3.98, "rev-vdW-DF2": 2.2, "RPBE": 1.56, "ωB97M-V": 4.07}, {"member": "CoCl₂(10-14) with one added CoCl₂ unit", "note": "[surface] + 2 H(Me₂amd) → [vacancy] + Co(Me₂amd)₂ + 2 HCl. It starts from a rebuilt surface, 0.15 eV below the prepared one in r²SCAN+rVV10, in which the Co atom has moved 2.9 Å and has 4 Cl as neighbours. In r²SCAN+rVV10 another spin of Co(Me₂amd)₂ lies within 0.3 eV, which the other methods didn't calculate and may prefer. The Co ion's spin changes, on which methods differ much. HSE06-D3(BJ) and rev-vdW-DF2 are less sure here.", "r²SCAN+rVV10": 2.18, "HSE06-D3(BJ)": 2.33, "rev-vdW-DF2": 1.52, "RPBE": 1.05, "ωB97M-V": 2.3}, {"member": "CuCl₂(001)", "note": "[surface] + 2 H(Me₂amd) → [vacancy] + Cu(Me₂amd)₂ + 2 HCl. HSE06-D3(BJ), RPBE and rev-vdW-DF2 are less sure here. Its own record lists a doubt.", "r²SCAN+rVV10": 4.16, "HSE06-D3(BJ)": 4.24, "rev-vdW-DF2": 3.57, "RPBE": 2.32}, {"member": "LaCl₃(10-10)", "note": "[surface] + 2 H(Me₂amd) → [vacancy] + LaCl(Me₂amd)₂ + 2 HCl.", "r²SCAN+rVV10": 5.69, "HSE06-D3(BJ)": 5.8, "rev-vdW-DF2": 5.18, "RPBE": 3.23, "ωB97M-V": 6.11}, {"member": "MgCl₂(10-14)", "note": "[surface] + 2 H(Me₂amd) → [vacancy] + Mg(Me₂amd)₂ + 2 HCl.", "r²SCAN+rVV10": 3.96, "HSE06-D3(BJ)": 4.08, "rev-vdW-DF2": 3.62, "RPBE": 2.77, "ωB97M-V": 4.04}, {"member": "MnCl₂(10-14)", "note": "[surface] + 2 H(Me₂amd) → [vacancy] + Mn(Me₂amd)₂ + 2 HCl.", "r²SCAN+rVV10": 3.86, "HSE06-D3(BJ)": 4.09, "rev-vdW-DF2": 3.32, "RPBE": 2.38, "ωB97M-V": 4.13}, {"member": "NiCl₂(10-14)", "note": "[surface] + 2 H(Me₂amd) → [vacancy] + Ni(Me₂amd)₂ + 2 HCl. The Ni ion's spin changes, on which methods differ much. RPBE and rev-vdW-DF2 are less sure here.", "r²SCAN+rVV10": 3.74, "HSE06-D3(BJ)": 3.87, "rev-vdW-DF2": 2.67, "RPBE": 1.91, "ωB97M-V": 3.99}, {"member": "NiCl₂(10-14) with one added NiCl₂ unit", "note": "[surface] + 2 H(Me₂amd) → [vacancy] + Ni(Me₂amd)₂ + 2 HCl. It starts from a rebuilt surface, 0.07 eV below the prepared one in r²SCAN+rVV10, in which the Ni atom has moved 2.9 Å and has 4 Cl as neighbours. The Ni ion's spin changes, on which methods differ much. RPBE and rev-vdW-DF2 are less sure here.", "r²SCAN+rVV10": 1.86, "HSE06-D3(BJ)": 2.01, "rev-vdW-DF2": 0.95, "ωB97M-V": 2.02}, {"member": "chlorinated monoclinic HfO₂(-111), with 9.2 Cl per nm²", "note": "[surface] + 2 H(Me₂amd) → [vacancy] + HfCl₂(Me₂amd)₂ + 2 HCl. It starts from a rebuilt surface, 0.76 eV below the prepared one in r²SCAN+rVV10, in which the Hf atom has already come out onto the surface, 3.2 Å from its site, and has 5 Cl and 1 O as neighbours. Some O and Cl have also changed sites. Around the vacancy, 1 of the surface's own O has changed site. That state's energy includes this, on which the methods can differ much. Its own record lists a doubt.", "r²SCAN+rVV10": 2.35, "HSE06-D3(BJ)": 2.6, "rev-vdW-DF2": 1.97, "ωB97M-V": 2.45}, {"member": "α-PdCl₂(110)", "note": "[surface] + 2 H(Me₂amd) → [vacancy] + Pd(Me₂amd)₂ + 2 HCl. In r²SCAN+rVV10 the vacancy can heal by 1.3 eV.", "r²SCAN+rVV10": 4.45, "HSE06-D3(BJ)": 4.81, "rev-vdW-DF2": 3.73, "RPBE": 2.0}, {"member": "δ-ZnCl₂(100)", "note": "[surface] + 2 H(Me₂amd) → [vacancy] + Zn(Me₂amd)₂ + 2 HCl. In r²SCAN+rVV10 the vacancy can heal by 0.8 eV.", "r²SCAN+rVV10": 3.82, "HSE06-D3(BJ)": 3.93, "rev-vdW-DF2": 3.49, "RPBE": 2.72, "ωB97M-V": 3.85}]}, {"quantity": "the energy of the whole removal from the bulk crystal, in eV", "methods_and_checks": ["A model of a step in thermal atomic layer etching. Materials and reagents are varied systematically, so this pair needn't be a known or workable etch. Each value is the energy of its equation's right side less the left, so a large positive one is a very unfavourable step. What isn't in square brackets is a gas. Each gas is the one written molecule, though some would condense or form dimers, as those of Al and Ga do strongly. Plane-wave PAW DFT, with no zero-point terms. Learned potentials proposed the structures, r²SCAN+rVV10 converged them, and any other method is a single point on those. RPBE has no dispersion term, so can put a state that dispersion binds, as it does a large adsorbed molecule, far too high. This sort missed our check against the temperatures at which chlorosilanes and TiCl₄ begin to etch fluoride powders, which tests only an order. Over 17 cases, the energy of an atom's whole removal from one flat face in r²SCAN+rVV10 put 28 of 38 like pairs (74%) in the measured order, where the mark was 75% and chance gives 50%. Those cases rest on seven slabs, and no other ligand or sort of surface was tested. With two or more ligands on the atom, one search alone can miss a far lower form. "], "members": [{"member": "CoCl₂(10-14)", "note": "[Co's share of the crystal] + 2 H(Me₂amd) → Co(Me₂amd)₂ + 2 HCl. In r²SCAN+rVV10 another spin of Co(Me₂amd)₂ lies within 0.3 eV, which the other methods didn't calculate and may prefer. The Co ion's spin changes, on which methods differ much. It doesn't depend on the face.", "r²SCAN+rVV10": 2.92, "HSE06-D3(BJ)": 3.3, "rev-vdW-DF2": 1.96, "RPBE": 1.45, "ωB97M-V": 3.34}, {"member": "CoCl₂(10-14) with one added CoCl₂ unit", "note": "[Co's share of the crystal] + 2 H(Me₂amd) → Co(Me₂amd)₂ + 2 HCl. In r²SCAN+rVV10 another spin of Co(Me₂amd)₂ lies within 0.3 eV, which the other methods didn't calculate and may prefer. The Co ion's spin changes, on which methods differ much. It doesn't depend on the face.", "r²SCAN+rVV10": 2.92, "HSE06-D3(BJ)": 3.3, "rev-vdW-DF2": 1.96, "RPBE": 1.45, "ωB97M-V": 3.34}, {"member": "CuCl₂(001)", "note": "[Cu's share of the crystal] + 2 H(Me₂amd) → Cu(Me₂amd)₂ + 2 HCl. It doesn't depend on the face. Its own record lists a doubt.", "r²SCAN+rVV10": 2.61, "HSE06-D3(BJ)": 2.64, "rev-vdW-DF2": 2.34, "RPBE": 1.59}, {"member": "LaCl₃(10-10)", "note": "[La's share of the crystal] + 2 H(Me₂amd) → LaCl(Me₂amd)₂ + 2 HCl. It doesn't depend on the face.", "r²SCAN+rVV10": 4.26, "HSE06-D3(BJ)": 4.35, "rev-vdW-DF2": 3.86, "RPBE": 2.52, "ωB97M-V": 4.47}, {"member": "MgCl₂(10-14)", "note": "[Mg's share of the crystal] + 2 H(Me₂amd) → Mg(Me₂amd)₂ + 2 HCl. It doesn't depend on the face.", "r²SCAN+rVV10": 3.28, "HSE06-D3(BJ)": 3.39, "rev-vdW-DF2": 2.97, "RPBE": 2.31, "ωB97M-V": 3.35}, {"member": "MnCl₂(10-14)", "note": "[Mn's share of the crystal] + 2 H(Me₂amd) → Mn(Me₂amd)₂ + 2 HCl. It doesn't depend on the face.", "r²SCAN+rVV10": 3.35, "HSE06-D3(BJ)": 3.49, "rev-vdW-DF2": 2.91, "RPBE": 2.17, "ωB97M-V": 3.51}, {"member": "NiCl₂(10-14)", "note": "[Ni's share of the crystal] + 2 H(Me₂amd) → Ni(Me₂amd)₂ + 2 HCl. The Ni ion's spin changes, on which methods differ much. It doesn't depend on the face.", "r²SCAN+rVV10": 2.93, "HSE06-D3(BJ)": 3.13, "rev-vdW-DF2": 1.95, "RPBE": 1.41, "ωB97M-V": 3.14}, {"member": "NiCl₂(10-14) with one added NiCl₂ unit", "note": "[Ni's share of the crystal] + 2 H(Me₂amd) → Ni(Me₂amd)₂ + 2 HCl. The Ni ion's spin changes, on which methods differ much. It doesn't depend on the face.", "r²SCAN+rVV10": 2.93, "HSE06-D3(BJ)": 3.13, "rev-vdW-DF2": 1.95, "RPBE": 1.41, "ωB97M-V": 3.14}, {"member": "α-PdCl₂(110)", "note": "[Pd's share of the crystal] + 2 H(Me₂amd) → Pd(Me₂amd)₂ + 2 HCl. It doesn't depend on the face.", "r²SCAN+rVV10": 2.15, "HSE06-D3(BJ)": 2.27, "rev-vdW-DF2": 1.8, "RPBE": 1.1}, {"member": "δ-ZnCl₂(100)", "note": "[Zn's share of the crystal] + 2 H(Me₂amd) → Zn(Me₂amd)₂ + 2 HCl. It doesn't depend on the face.", "r²SCAN+rVV10": 2.85, "HSE06-D3(BJ)": 2.93, "rev-vdW-DF2": 2.57, "RPBE": 1.99, "ωB97M-V": 2.89}], "agreement": {"margin": 0.03, "all methods but RPBE": {"on_each_member's_sign": {"agree": 10, "disagree": 0}, "on_each_pair's_order": {"agree": 28, "disagree": 9, "too_close_to_tell": 8}}, "all methods": {"on_each_member's_sign": {"agree": 10, "disagree": 0}, "on_each_pair's_order": {"agree": 28, "disagree": 9, "too_close_to_tell": 8}}, "HSE06-D3(BJ) against r²SCAN+rVV10": {"on_each_member's_sign": {"agree": 10, "disagree": 0}, "on_each_pair's_order": {"agree": 39, "disagree": 0, "too_close_to_tell": 6}, "mean_difference": 0.173, "mean_absolute_difference_as_percent_of_the_mean_size": 5.7, "mean_absolute_difference_in_changes_between_members_as_percent_of_their_mean_size": 23.1}, "rev-vdW-DF2 against r²SCAN+rVV10": {"on_each_member's_sign": {"agree": 10, "disagree": 0}, "on_each_pair's_order": {"agree": 30, "disagree": 9, "too_close_to_tell": 6}, "mean_difference": -0.593, "mean_absolute_difference_as_percent_of_the_mean_size": 19.6, "mean_absolute_difference_in_changes_between_members_as_percent_of_their_mean_size": 62.3}, "ωB97M-V against r²SCAN+rVV10": {"on_each_member's_sign": {"agree": 8, "disagree": 0}, "on_each_pair's_order": {"agree": 20, "disagree": 0, "too_close_to_tell": 8}, "mean_difference": 0.217, "mean_absolute_difference_as_percent_of_the_mean_size": 6.8, "mean_absolute_difference_in_changes_between_members_as_percent_of_their_mean_size": 34.8}, "RPBE against r²SCAN+rVV10": {"on_each_member's_sign": {"agree": 10, "disagree": 0}, "on_each_pair's_order": {"agree": 30, "disagree": 9, "too_close_to_tell": 6}, "mean_difference": -1.28, "mean_absolute_difference_as_percent_of_the_mean_size": 42.4, "mean_absolute_difference_in_changes_between_members_as_percent_of_their_mean_size": 60.0}}}]}